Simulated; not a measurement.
{"formula": "Ti2PdAu2", "space_group": "C2/m", "property": "electric field gradients and quadrupole couplings", "method": {"name": "r²SCAN", "program": "our DFT code", "known_error": "These runs use our DFT code's usual PAW data, as the ground state did."}, "notes": ["The gradients are for atoms at rest. Vzz is the tensor's principal value of largest size. A coupling is the size of eQVzz/h, for the isotope's tabulated quadrupole moment Q (Stone, IAEA, INDC(NDS)-0833, 2021). A site's number counts its element's sites in the structure's order.", "Spin–orbit coupling is left out, which can move the gradients at and beside Au. In our tests it moved some heavy elements' by next to nothing, and Bi's in Bi₂Se₃ by over half.", "The gradients are those of the magnetic state, whose order, uneven filling of the orbitals or slight distortion can give a site a gradient or an asymmetry that the structure's symmetry forbids. Where it makes a site's atoms differ, the largest is given. An NQR line leaves out the hyperfine field of that order, which would split it.", "The remaining notes are on the crystal's structure and ground state.", "r²SCAN can give a metal moments that are too large, or that the real one lacks, and can choose the wrong order."], "caution": "Some of these results are doubtful; see the notes after them.", "structure": {"cell": {"a": 9.189, "b": 3.219, "c": 11.225, "beta": 98.5}, "sites": [["Ti", "4i", 0.048, 0, 0.3479], ["Ti", "4i", 0.1444, 0, 0.0644], ["Pd", "4i", 0.2651, 0, 0.7461], ["Au", "4i", 0.3525, 0, 0.4492], ["Au", "4i", 0.4376, 0, 0.1483]], "relaxed_in": "r²SCAN", "starting_structure": "a calculated one from the Alexandria database"}, "values": {"sites": {"Ti1": {"Vzz_1e21_V_per_m2": -1.09, "asymmetry": 0.72, "isotope": "49Ti", "quadrupole_coupling_size_MHz": 6.53, "highest_NQR_line_MHz": 1.32}, "Ti2": {"Vzz_1e21_V_per_m2": -1.33, "asymmetry": 0.2, "isotope": "49Ti", "quadrupole_coupling_size_MHz": 7.92, "highest_NQR_line_MHz": 1.69}, "Pd": {"Vzz_1e21_V_per_m2": -4.75, "asymmetry": 0.4, "isotope": "105Pd", "quadrupole_coupling_size_MHz": 75.8, "highest_NQR_line_MHz": 22.1}, "Au1": {"Vzz_1e21_V_per_m2": -10.0, "asymmetry": 0.23, "Vzz_axis": "along its bonds to Au and Ti", "isotope": "197Au", "quadrupole_coupling_size_MHz": 133, "highest_NQR_line_MHz": 67.0}, "Au2": {"Vzz_1e21_V_per_m2": -15.6, "asymmetry": 0.68, "Vzz_axis": "at 30° to its shortest bond (to Ti)", "isotope": "197Au", "quadrupole_coupling_size_MHz": 207, "highest_NQR_line_MHz": 111}}}, "ground_state": {"method": "r²SCAN", "program": "our DFT code", "energy_above_hull_meV_per_atom": 42, "magnetic_order": "antiferromagnetic", "kind_of_order_is_decided_in_this_method": false}, "notes_on_the_results": {"notes": ["By Löwdin's projections in our DFT code, Au1's d orbitals hold 9.60 electrons, and dxy + dx²−y² − (dxz + dyz)/2 − dz² is +0.03, with z along the axis of Vzz; Au2's d orbitals hold 9.55 electrons, and dxy + dx²−y² − (dxz + dyz)/2 − dz² is +0.04, with z along the axis of Vzz. These counts move charge from anions to cations, so they compare only between sites with like neighbours, and to about 0.03 electron. A positive imbalance makes Vzz more positive, but uneven p orbitals, which aren't counted, often outweigh it.", "The gradient at Pd is what is left of large parts that cancel. In our repeats of gradients over 0.3 × 10²¹ V/m² that passed our other checks, our DFT code's and VASP's sizes differed by over a quarter at 3 of 36 sites of Pd.", "The gradient at Au1 and Au2 is less sure than the known error says. Those of linear gold(I) were 11 to 38% too small, and those of square-planar gold(III) up to 1.9 mm/s off, most of all where the measured one is near zero.", "At Ti1, Ti2 and Pd, a coarser mesh of k-points may change the gradient by up to a quarter, or by 0.04 × 10²¹ V/m² where it is small.", "The remaining notes are on the crystal's structure and ground state.", "The crystal's relaxation moved far from the starting structure.", "The magnetic order is undecided, since the lowest states are too close to rank with confidence."]}, "run_times": {"this_property": ["Our DFT code, r²SCAN single point with electric field gradients (20 atoms, 640 k-points, spin-polarised): 3.8 min on 16 vCPUs (Intel Xeon).", "Our DFT code, r²SCAN single point with electric field gradients on a coarser k-mesh as a check (20 atoms, 320 k-points, spin-polarised): 4.5 min on 16 vCPUs (Intel Xeon).", "Our DFT code, r²SCAN single point (20 atoms, 320 k-points, spin-polarised): 2.3 min on 16 vCPUs (Intel Xeon).", "Together these used 2.8 vCPU-hours."]}}